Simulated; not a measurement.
{"formula": "MgNbRuIr", "space_group": "F-43m", "property": "Bader charges", "method": {"name": "r²SCAN, with Bader's analysis of the density", "program": "our DFT code", "known_error": "In our tests on over 100 crystals, our DFT code's and VASP's mean charges of an element differed by 0.01 e in the median, and by about 0.3 e at most, in perchlorates, where our DFT code's match a calculation with all the electrons."}, "notes": ["A Bader charge is not an oxidation state: in a salt it's usually smaller, and in an alloy it also counts how the atoms share the space.", "Our own script averages the atoms' charges, and gives any maximum of the density on a bond between two like atoms of a non-metal or metalloid to those atoms.", "Electrons between the atoms, as in an electride, count as an atom's unless the density has a maximum there.", "The values leave out spin–orbit coupling."], "values": {"mean_charges_e": {"Mg": 1.61, "Nb": 1.4, "Ru": -1.08, "Ir": -1.93}, "mean_basin_volumes_Å3": {"Mg": 4.8, "Nb": 12.6, "Ru": 19.8, "Ir": 23.7}}, "structure": {"cell": {"a": 6.244}, "sites": [["Mg", "4a", 0, 0, 0], ["Nb", "4b", 0.5, 0.5, 0.5], ["Ru", "4c", 0.25, 0.25, 0.25], ["Ir", "4d", 0.75, 0.75, 0.75]], "relaxed_in": "r²SCAN", "starting_structure": "a calculated one from the Open Quantum Materials Database"}, "ground_state": {"method": "r²SCAN", "program": "our DFT code", "energy_above_hull_meV_per_atom": 0, "magnetic_order": "none"}, "notes_on_the_results": {"notes": ["The remaining notes are on the crystal's structure and ground state.", "Spin–orbit coupling takes the ground state's density of states at the Fermi level from 0.03 to 0.00 per eV per atom."]}, "run_times": {"this_property": ["Our DFT code, r²SCAN single point with Bader charges (4 atoms, 15×15×15 k-mesh): 13 s on 4 vCPUs (AMD EPYC)."]}}